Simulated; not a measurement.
{"formula": "Ag4Au4Al", "space_group": "I4/mmm", "property": "orbital make-up of the electronic states", "method": {"name": "r²SCAN, with Löwdin's projections of the states", "program": "our DFT code", "known_error": "In our tests on 61 crystals, our DFT code and VASP agreed within 0.05 eV on a centre and 1 point on a share nine times in ten, but another choice of orbitals often changes a share by 10 to 60% of itself, and typically moves a centre by 0.1 eV, or by 0.3 for an early metal's d and 0.7 for a metal's p."}, "notes": ["Our DFT code projects the states on free atoms' orbitals, made orthogonal by Löwdin's method, and our own script averages over energy, so counts and shares are approximate.", "A shell's centre is the mean energy of the middle 80% of its filled states, over all its element's atoms, and its marks are the means around their 10% and 90% points. Its count includes its share of the bonds, so a formally empty shell has one too.", "Energies are from the Fermi level, and states are counted down to −12 eV, or −17 for Al 3p. A shell may have gaps between its marks, so its centre is a mean and needn't be a level. Weight in a distant band can pull a mark far out, and the centre too.", "Densities of states are of both spins, and are converged to about 5%, except beside narrow peaks and in dips. Those at the Fermi level are averaged over about 0.1 eV, so beside a steep edge they take in its tail.", "These states are calculated without spin–orbit coupling, which would split Au 5d."], "caution": "Some of these results are doubtful; see the notes after them.", "structure": {"cell": {"a": 9.079, "c": 3.73}, "sites": [["Ag", "8i", 0.3346, 0, 0], ["Au", "8h", 0.3394, 0.3394, 0], ["Al", "2a", 0, 0, 0]], "relaxed_in": "r²SCAN", "starting_structure": "a calculated one from the Alexandria database"}, "values": {"filled_shells": {"Ag 4d": {"electrons_per_atom": 9.9, "centre_eV": -4.76, "lower_mark_eV": -6.3, "upper_mark_eV": -3.2}, "Au 5d": {"electrons_per_atom": 9.7, "centre_eV": -4.68, "lower_mark_eV": -6.4, "upper_mark_eV": -2.9}, "Al 3p": {"electrons_per_atom": 2.4, "centre_eV": -4.4, "lower_mark_eV": -7.6, "upper_mark_eV": -0.5}}, "states_at_the_fermi_level_per_eV_per_atom": 0.27, "mean_states_per_eV_per_atom_in_ranges_from_the_fermi_level": {"−1.5 to 0 eV": 0.27, "−0.3 to 0 eV": 0.29, "0 to 0.3 eV": 0.28, "0 to 1.5 eV": 0.26}, "shares_at_the_fermi_level_percent": {"Al 3p": 18, "Au 5d": 12, "Ag 4d": 8, "the rest": 62}, "states_at_the_fermi_level_per_eV_per_atom_of_its_element": {"Ag 4d": 0.048, "Au 5d": 0.073, "Al 3p": 0.44}}, "ground_state": {"method": "r²SCAN", "program": "our DFT code", "energy_above_hull_meV_per_atom": 37, "magnetic_order": "none"}, "notes_on_the_results": {"notes": ["Within 1.5 eV of the Fermi level the density of states, per eV and atom and averaged over about 0.1 eV, is highest (0.30) at −0.50 eV. Within 1.5 eV of the Fermi level it is lowest (0.22) at −1.25 eV.", "The rest of the states lies in shells that aren't named, such as most elements' outer s, or in no orbital, as between the atoms. At the Fermi level it is so large that the named shells are a poor description. Most metals' empty p shells aren't projected on, so their neighbours' counts and shares take in part of that weight."]}, "run_times": {"this_property": ["Our DFT code, r²SCAN single point with density of states (9 atoms, 10×10×10 k-mesh, 19×19×19 k-mesh for the density of states): 33 s on 16 vCPUs (AMD EPYC)."]}}